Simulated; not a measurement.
{"material": "amorphous Al₆₀Zn₂₇P₁₃ oxide", "family": "silicate glasses and oxynitrides", "design": {"base": "Al", "second": "Zn", "second_percent": 27, "third": "P", "third_percent": 13, "fourth": null, "fourth_percent": 0, "nitrogen": 0}, "nominal_atomic_percent": {"Al": 24.05, "O": 59.92, "P": 5.21, "Zn": 10.82}, "method": "One cell of this glass, which learned potentials quenched from the melt and DFT then relaxed. One cell's values scatter about the glass's. Springs kept the hot anions from pairing. So fast a quench leaves more disorder than a real glass has, and the composition may really crystallise or unmix. VASP then calculated the cells in r²SCAN+rVV10 at one k-point, without spin. A cell counts as relaxed if no force is over 0.15 eV/Å. A learned potential proposes how the ions follow a strain or a field, and directions in which it slides are pinned. That can leave one cell's modulus a fifth too high. The moduli are Voigt's averages, an upper bound. Neighbours are counted within 1.32 times the cation's usual distance to its three nearest anions, and their means are over the cations. The mean bond length averages each kind of bond's median. The formation energy is from the elements' crystals and molecules, whose runs had their own cutoff and k-meshes, with no correction. The electrons' responses are plain r²SCAN's. The spectrum is of independent electrons on a finer mesh, with the empty bands raised by HSE06's shift. Tauc's line is fitted where α is 30,000 to 200,000 per cm, and no gap is given where it ends well below the cells' lowest transitions. The index is at 633 nm, from ε∞ in a finite field, with that spectrum's dispersion.", "check_against_measurements": {"summary": "Against measurements on dense films and bulk glasses of oxides and oxynitrides, this method's mean error, and its root-mean-square error in a change, were: density 1% low and 5% (45 cases); Young's modulus 18% low and 21% (29 cases); index 1% high and 3% (34 cases); dielectric constant κ 3% low and 37% (76 cases); Tauc gap 13% low and 23% (31 cases, and 1 with no value). Over amorphous materials of all sorts, they were 1% high and 2% for 50 bond lengths, and 1% high and 13% for 53 coordination numbers. No formation energy or thermal conductivity was compared.", "properties": {"density": {"bar": "met", "least_change_taken_as_resolved": "12%"}, "Young's modulus": {"bar": "missed, with an error in a change of 21% (23% among films), against a bar of 11% and 64% for predicting no change", "least_change_taken_as_resolved": "26%"}, "refractive index": {"bar": "missed, with an error in a change of 4.1% among films, against a bar of 3.5% and 19% for predicting no change", "least_change_taken_as_resolved": "7%"}, "dielectric constant κ": {"bar": "missed, with an error in a change of 37% (45% among films), against a bar of 15% and 90% for predicting no change", "least_change_taken_as_resolved": "45%"}, "Tauc gap": {"bar": "missed, with an error in a change of 23%, against a bar of 9% and 39% for predicting no change", "least_change_taken_as_resolved": "26%"}, "mean bond length": {"bar": "missed, with an error in a change of 2.7% among films, against a bar of 2% and 22% for predicting no change", "least_change_taken_as_resolved": "4%"}, "mean coordination number": {"bar": "missed, with an error in a change of 13% (15% among films), against a bar of 10% and 69% for predicting no change", "least_change_taken_as_resolved": "17%"}}}, "atoms_in_the_cell": {"Al": 25, "O": 61, "P": 5, "Zn": 11}, "density_g_per_cm3": 3.45, "youngs_modulus_gpa": 98.503, "mean_coordination": 4.22, "mean_bond_length_angstrom": 1.808, "formation_energy_ev_per_atom": -2.741, "bulk_modulus_gpa": 79.846, "shear_modulus_gpa": 38.05, "failures": [], "structure_from_the_learned_potential": {"cubic_cell_side_angstrom": 10.675, "positions_angstrom": {"Al": [[5.756, 9.661, 6.226], [4.691, 5.352, 1.981], [1.432, 1.848, 4.795], [6.699, 6.758, 5.935], [7.935, 5.333, 8.626], [0.137, 1.696, 8.536], [8.456, 2.074, 9.517], [6.576, 3.672, 6.438], [6.34, 1.617, 0.692], [9.464, 3.477, 5.18], [4.702, 5.932, 9.686], [5.774, 0.428, 8.57], [9.016, 2.348, 2.309], [1.46, 7.084, 3.348], [2.112, 3.963, 2.372], [1.971, 0.703, 2.522], [4.855, 3.014, 9.157], [8.825, 8.846, 6.849], [8.276, 1.054, 6.501], [0.758, 2.41, 0.305], [7.058, 4.287, 0.329], [2.09, 4.361, 9.681], [4.994, 10.405, 3.005], [3.555, 8.656, 1.514], [4.057, 8.896, 8.914]], "O": [[7.36, 6.499, 4.268], [1.952, 2.427, 3.194], [9.066, 0.738, 3.018], [1.023, 0.341, 3.939], [4.713, 6.438, 3.419], [1.099, 5.375, 2.888], [3.446, 9.268, 10.558], [10.074, 7.582, 0.715], [8.831, 3.671, 3.514], [1.411, 9.638, 6.216], [3.773, 4.431, 9.148], [8.772, 5.452, 0.871], [0.075, 2.452, 5.63], [9.166, 1.548, 7.925], [3.439, 5.147, 5.309], [5.01, 0.846, 1.513], [5.821, 2.903, 7.741], [6.992, 1.133, 9.727], [8.042, 2.735, 5.93], [7.068, 8.419, 6.53], [3.02, 1.824, 5.533], [1.494, 5.97, 9.537], [6.719, 0.327, 6.993], [5.838, 3.823, 4.884], [9.932, 5.165, 5.299], [5.761, 9.463, 9.339], [3.212, 10.129, 2.586], [10.242, 9.104, 7.932], [7.706, 2.657, 1.221], [9.065, 10.265, 5.826], [10.031, 1.611, 10.183], [8.133, 9.024, 3.231], [4.8, 9.978, 4.786], [5.3, 8.803, 2.059], [2.11, 7.715, 1.841], [0.938, 6.378, 6.692], [2.018, 8.721, 8.452], [4.964, 7.114, 5.75], [4.208, 6.341, 0.645], [4.117, 7.155, 8.574], [4.333, 1.32, 9.219], [9.261, 7.231, 6.296], [2.74, 7.397, 4.541], [7.545, 10.559, 1.264], [0.065, 7.948, 3.905], [4.389, 9.879, 7.389], [9.596, 5.178, 7.752], [3.797, 4.092, 2.716], [1.749, 1.031, 0.827], [7.058, 5.365, 6.974], [1.942, 3.8, 0.65], [8.614, 6.845, 9.436], [6.404, 5.503, 9.698], [8.145, 3.795, 9.533], [6.419, 5.087, 1.869], [7.55, 7.619, 0.908], [10.477, 3.003, 1.68], [6.664, 0.36, 3.529], [1.179, 0.36, 8.228], [5.609, 3.184, 0.073], [1.165, 2.972, 9.133]], "P": [[1.012, 9.604, 7.707], [7.866, 10.454, 2.777], [3.938, 6.467, 4.783], [8.779, 6.92, 0.282], [10.176, 5.968, 6.6]], "Zn": [[6.472, 9.181, 0.353], [7.005, 4.491, 3.581], [1.24, 7.154, 0.253], [2.292, 6.774, 7.957], [3.528, 0.576, 0.137], [3.247, 10.603, 5.879], [3.986, 3.33, 4.657], [6.538, 7.411, 2.679], [10.057, 4.857, 2.191], [10.657, 9.703, 4.717], [9.034, 7.335, 4.05]]}}, "structure_relaxed_by_dft": {"cubic_cell_side_angstrom": 10.671, "positions_angstrom": {"Al": [[5.757, 9.661, 6.228], [4.674, 5.326, 1.976], [1.427, 1.842, 4.799], [6.7, 6.759, 5.934], [7.934, 5.332, 8.622], [0.128, 1.695, 8.533], [8.45, 2.073, 9.517], [6.574, 3.675, 6.431], [6.341, 1.619, 0.696], [9.462, 3.479, 5.175], [4.699, 5.921, 9.669], [5.77, 0.416, 8.571], [9.022, 2.367, 2.3], [1.464, 7.081, 3.353], [2.108, 3.953, 2.366], [1.966, 0.705, 2.524], [4.857, 3.008, 9.148], [8.819, 8.847, 6.864], [8.27, 1.059, 6.497], [0.763, 2.409, 0.296], [7.057, 4.293, 0.329], [2.092, 4.357, 9.67], [4.997, 10.405, 3.014], [3.549, 8.672, 1.523], [4.052, 8.89, 8.91]], "O": [[7.354, 6.507, 4.264], [1.92, 2.425, 3.192], [9.061, 0.759, 3.01], [1.027, 0.33, 3.945], [4.685, 6.416, 3.408], [1.111, 5.373, 2.881], [3.451, 9.265, 10.557], [10.078, 7.555, 0.72], [8.837, 3.679, 3.507], [1.41, 9.641, 6.222], [3.774, 4.421, 9.133], [8.752, 5.447, 0.871], [0.069, 2.446, 5.632], [9.155, 1.553, 7.924], [3.433, 5.143, 5.316], [5.014, 0.858, 1.529], [5.822, 2.907, 7.734], [6.987, 1.131, 9.726], [8.036, 2.738, 5.922], [7.064, 8.42, 6.534], [3.02, 1.815, 5.524], [1.494, 5.967, 9.533], [6.717, 0.328, 6.997], [5.836, 3.824, 4.879], [9.92, 5.166, 5.301], [5.763, 9.449, 9.339], [3.215, 10.137, 2.589], [10.247, 9.095, 7.933], [7.701, 2.668, 1.222], [9.061, 10.264, 5.836], [10.025, 1.61, 10.181], [8.152, 9.044, 3.229], [4.804, 9.974, 4.785], [5.295, 8.799, 2.061], [2.119, 7.715, 1.85], [0.932, 6.378, 6.684], [2.027, 8.726, 8.453], [4.968, 7.102, 5.733], [4.195, 6.302, 0.632], [4.116, 7.15, 8.567], [4.336, 1.315, 9.218], [9.255, 7.234, 6.3], [2.74, 7.394, 4.55], [7.538, 10.571, 1.266], [0.064, 7.935, 3.908], [4.394, 9.877, 7.393], [9.589, 5.185, 7.75], [3.795, 4.06, 2.718], [1.747, 1.027, 0.828], [7.06, 5.364, 6.968], [1.96, 3.789, 0.641], [8.608, 6.844, 9.438], [6.403, 5.503, 9.689], [8.143, 3.793, 9.529], [6.408, 5.094, 1.868], [7.56, 7.622, 0.918], [10.478, 3.021, 1.659], [6.669, 0.365, 3.533], [1.17, 0.359, 8.234], [5.61, 3.183, 0.067], [1.161, 2.969, 9.126]], "P": [[1.016, 9.603, 7.712], [7.869, 10.466, 2.776], [3.932, 6.458, 4.781], [8.777, 6.915, 0.284], [10.167, 5.972, 6.596]], "Zn": [[6.477, 9.174, 0.357], [7.011, 4.482, 3.571], [1.254, 7.157, 0.254], [2.287, 6.772, 7.945], [3.529, 0.583, 0.141], [3.24, 10.581, 5.874], [3.986, 3.321, 4.661], [6.51, 7.37, 2.658], [10.064, 4.873, 2.174], [10.645, 9.692, 4.715], [9.016, 7.363, 4.046]]}}, "run_times": ["melt and quench on the learned potential PET-MAD-S 1.6 (with VASP's single points, to correct its pressure), 6 runs (97 to 102 atoms): 3,187 to 6,411 s each on 4 vCPUs (AMD EPYC, Intel Xeon).", "r²SCAN+rVV10 relaxation in VASP, 6 runs (97 to 102 atoms): 453 to 850 s each on 16 vCPUs (AMD EPYC, Intel Xeon).", "r²SCAN response to a field in VASP, 4 runs (97 to 102 atoms): 1,052 to 1,454 s each on 16 vCPUs (AMD EPYC, Intel Xeon).", "r²SCAN+rVV10 force constants in VASP, 4 runs (97 to 102 atoms): 920 to 1,899 s each on 16 vCPUs (AMD EPYC, Intel Xeon).", "r²SCAN+rVV10 elastic constants in VASP, 6 runs (97 to 102 atoms): 1,375 to 2,413 s each on 16 vCPUs (AMD EPYC, Intel Xeon).", "HSE06 levels in VASP, 4 runs (97 to 102 atoms): 132 to 247 s each on 16 vCPUs (AMD EPYC, Intel Xeon).", "r²SCAN optical spectrum in VASP, 4 runs (97 to 102 atoms): 401 to 869 s each on 16 vCPUs (AMD EPYC, Intel Xeon)."]}